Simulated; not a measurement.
{"step": "SiBr3CH3* → SiBr2CH3* + Br*", "face": "hexagonal MoSi₂(10-11)", "about": "Part of a network of reactions for the thermal atomic layer deposition of MoSi2 on itself. The slab was cut from the crystal at rev-vdW-DF2's lattice (a = 4.612, c = 6.600 Å), and is 6.8 Å thick, with its lowest 45% of atoms held and Si outermost. In rev-vdW-DF2 it had the lowest surface energy, by only 0.7%, of 24 endings of 6 low-index faces that aren't polar, each in its smallest cell, at chemical potentials midway between those of the film's equilibria with its two neighbouring solids. In rev-vdW-DF2's tests of this slab with Cl, CO and an adatom, a finer k-mesh than the energies' moved an energy of adsorption by up to 0.02 eV (1.5%), a wider cell (where the site was the same) by 0.02 eV (1.3%), and more held layers by 0.03 eV (2.0%), where the percentages are of those energies' mean size. The solid MoSi2 of a cycle's reactions is the usual form, against which this one's static energy is +0.028 eV an atom in rev-vdW-DF2. The film is taken to be this form of the crystal, though it may grow in another, or be amorphous.", "method": "Plane-wave PAW DFT in our DFT code. rev-vdW-DF2 made the structures and vibrations, from starts that learned potentials proposed, and r²SCAN+rVV10, optB88-vdW and RPBE are single points on those structures. optB88-vdW is close kin to rev-vdW-DF2, so their agreement shows little, and RPBE has no dispersion, so it binds large fragments too weakly. A star marks what is adsorbed. Each fragment is alone in its cell on a clean face, where a film that grows is crowded and rough. Energies are electronic, with no zero-point energy unless they say so. The slab is Mo18Si42, with its lowest 27 atoms held, in a cell of 1.07 nm² by 25 Å, with a dipole correction. Its k-mesh is 2×2 shifted for structures and 3×3 for energies, which are extrapolated from a Gaussian smearing of 0.2 eV. Each energy had a search for lower electronic states. rev-vdW-DF2's also tested for a magnet, and the other methods have spin only where it found one. Wavenumbers are with the slab held still, so by the reduced mass the stretch of a bond to one of its atoms is too low, by up to about half where that atom is much the lighter. Reactants and products are each at their lowest found, and apart, from runs that aren't among those timed here. For a metal complex that any cycle doses, a whole silane, H2, O2, O3 and N2O, that is only among the forms in which it lands from the gas. Free molecules and solids were relaxed in rev-vdW-DF2 too, in cells and meshes of their own, and each method has one cutoff for them and the slab. Atoms count as bonded within 1.22 times the sum of their covalent radii plus 0.1 Å, and hollows of different stacking aren't told apart.", "search": "The learned potential PET-MAD began 18 scans and 40 guesses with the bonds half made, and refined the lowest, which it also tried at 24 other places. Another learned potential climbed from 32 copies of the lowest tops. DFT tried 4 of the lowest paths, and a lower one may exist. Moves between sites and conformers are taken to be faster than the step. One calculator jumped between all these structures, which is the likely cause of any warning on its trajectory's energy.", "known_errors": ["Against 15 barriers of small molecules on Ru, Rh, Ir and NiAl, derived from measurements (three are those of functionals that match molecular beams, one of them RPBE), the mean absolute error was 0.41 eV (46% of the mean size) in rev-vdW-DF2, 0.50 (55%) in r²SCAN+rVV10, 0.35 (39%) in optB88-vdW and 0.16 (18%) in RPBE. On average rev-vdW-DF2 put the 7 from the gas 0.56 eV (77%) too low, the 5 splittings on the surface 0.29 eV (31%) too low and the 3 recombinations 0.28 eV (22%) too high. In rev-vdW-DF2, 29 differences between them of over 0.2 eV (0.87 on average) were 58% off, and 86% had the right sign. So rev-vdW-DF2 missed our pass mark (0.2 eV and 25%, with differences under 50% off and 85% right in sign). RPBE met it. Trends between faces are barely tested. No measured case had a halogen, a precursor or a large ligand, or was on Mo or a silicide.", "A random 162 steps were searched again on PET-MAD alone, about three times as hard and from another seed. In rev-vdW-DF2 its top was over 0.1 eV lower (about 14% of a typical barrier) in 24, and that much higher in 11. Only 10 of the lower ones were converged saddles that lead to the products, and those were at most 0.5 eV lower.", "As a test of the program alone, VASP made r²SCAN+rVV10 single points on the same structures for 1099 steps of smaller fragments without spin. Its barriers differed from our DFT code's by a mean 0.004 eV (0.6% of their mean size), and by at most 0.03."], "outcome": "The top is a saddle that was converged on DFT's forces, with a negative curvature along its mode. DFT relaxations from its two sides gave the structures before and after it. Those could stop at 0.05 eV/Å, so either may be a shelf and no true minimum.", "top_above_the_reactants_eV": {"rev-vdW-DF2": 0.73, "r²SCAN+rVV10": 0.83, "optB88-vdW": 0.76, "RPBE": 1.1, "range": "0.37 eV, 43% of their mean size (0.10 eV without RPBE)"}, "top_above_the_free_molecule_eV": {"rev-vdW-DF2": 0.17, "r²SCAN+rVV10": 0.26, "optB88-vdW": 0.08, "RPBE": 1.33, "range": "1.25 eV, 272% of their mean size (0.18 eV without RPBE)", "signs": "agree"}, "reaction_energy_eV": {"rev-vdW-DF2": -0.88, "r²SCAN+rVV10": -1.03, "optB88-vdW": -0.82, "RPBE": -0.48, "range": "0.55 eV, 69% of their mean size (0.21 eV without RPBE)", "signs": "agree"}, "rates": {"about": "By transition-state theory, at kT/h over the highest in free energy of the top and the two sides, with no tunnelling, diffusion or count of equivalent paths. Where two fragments meet, a constant is per site, and is to be multiplied by both coverages. The adsorbate's atoms vibrate harmonically on a rigid slab, with imaginary modes and those under 50 cm⁻¹ raised to that, which understates the entropy of what is loosely bound.", "°C": [200, 300, 400], "forward": {"rev-vdW-DF2_zero_point_change_to_the_top_eV": -0.03, "rev-vdW-DF2_prefactor_over_the_top_at_300_°C_per_s": "2.1e+12", "log10_rate_constant_per_s": {"rev-vdW-DF2": [4.8, 6.1, 7.1], "r²SCAN+rVV10": [3.8, 5.3, 6.3], "optB88-vdW": [4.5, 5.9, 6.9], "RPBE": [0.9, 2.9, 4.3], "range": [3.9, 3.2, 2.8], "range_without_RPBE": [1.0, 0.8, 0.8]}}, "backward": {"rev-vdW-DF2_zero_point_change_to_the_top_eV": -0.02, "rev-vdW-DF2_prefactor_over_the_top_at_300_°C_per_s": "4.4e+12", "log10_rate_constant_per_s": {"rev-vdW-DF2": [-4.3, -1.3, 0.8], "r²SCAN+rVV10": [-6.9, -3.5, -1.1], "optB88-vdW": [-4.0, -1.1, 1.0], "RPBE": [-4.0, -1.1, 1.0], "range": [2.9, 2.4, 2.1], "range_without_RPBE": [2.9, 2.4, 2.1]}}, "from_the_gas": {"about": "Of an ideal gas that is trapped at every collision, and then either leaves or takes this step, on 15 sites a nm².", "collisions_per_site_and_s_at_10_Pa": [4800.0, 4400.0, 4000.0], "log10_chance_per_collision": {"rev-vdW-DF2": [-6.8, -6.3, -5.9], "r²SCAN+rVV10": [-7.8, -7.1, -6.6], "optB88-vdW": [-5.9, -5.5, -5.2], "RPBE": [-19.1, -16.5, -14.6], "range": [13.2, 11.0, 9.4], "range_without_RPBE": [1.9, 1.6, 1.4]}}}, "in_rev-vdW-DF2": {"apart": {"SiBr3CH3*": "no bond to the slab", "Br*": "Br to 1 Mo and 1 Si", "SiBr2CH3*": "Si to 1 Si"}, "along_the_path": {"before": {"eV_against_the_top_on_the_structures_mesh": -0.22, "parting_Si5–Br7_Å": 2.3, "bonded": "Br to 1 Mo"}, "top": {"eV_against_the_top_on_the_structures_mesh": 0.0, "parting_Si5–Br7_Å": 2.57, "bonded": "Br to 1 Mo and 1 Si"}, "after": {"eV_against_the_top_on_the_structures_mesh": -1.52, "parting_Si5–Br7_Å": 3.71, "bonded": "Si to 1 Si; Br to 1 Mo and 1 Si"}}, "at_the_top": {"bonds_to_the_slab_Å": {"Br7–Si(s)": [2.73], "Br7–Mo(s)": [2.76]}, "own_bonds_Å": {"C1–H2": 1.1, "C1–H3": 1.1, "C1–H4": 1.1, "C1–Si5": 1.88, "Si5–Br6": 2.25, "Si5–Br7": 2.57, "Si5–Br8": 2.25}, "bader_charge_e": -0.26, "bader_charges_e": {"C1": -0.72, "H2": 0.05, "H3": 0.03, "H4": 0.04, "Si5": 2.06, "Br6": -0.64, "Br7": -0.45, "Br8": -0.64}, "work_function_eV": {"clean": 5.07, "with_it": 5.06}, "d_band_centre_of_the_bonded_atoms_when_clean_eV": -0.1, "largest_move_of_a_slab_atom_Å": 0.79, "wavenumbers_cm-1": "76i 12 21 35 45 69 95 104 110 142 168 194 238 334 415 669 754 788 1210 1374 1384 2926 3015 3028", "structure_Å": "C1 0.00 0.00 2.66; H2 0.40 0.11 3.68; H3 0.69 -0.59 2.04; H4 -0.13 1.00 2.21; Si5 -1.66 -0.88 2.79; Br6 -2.71 0.11 4.51; Br7 -3.81 -1.08 1.39; Br8 -1.31 -3.04 3.30; Mo(s) -3.35 -0.23 -1.19; Si(s) -6.17 -1.81 0.23"}}, "notes": ["SiBr3CH3* is taken as it lands from the gas, with no full bond from its Si to the slab. A form with one may be much lower, and may be the one in which it lands on another face.", "In RPBE the reactant lies above the free molecule at this structure, so that method's rates here mean little."], "notes_on_the_results": {"doubts": ["Br* moves an atom of the slab by 0.8 Å, so it doesn't simply lie on the face as that was cut.", "The top moves an atom of the slab by 0.79 Å, so it doesn't simply lie on the face as that was cut."]}, "run_times": ["a search for a fragment's poses with the learned potential PET-MAD (68 atoms): 447 s on 16 vCPUs (AMD EPYC).", "a search for a step's saddles with the learned potential PET-MAD (68 atoms): 652 s on 16 vCPUs (Intel Xeon).", "rev-vdW-DF2 search for a saddle and its ends in our DFT code, with the learned potential PET-MAD choosing the steps, 2 runs (68 atoms): 260 to 1,371 s each on 16 vCPUs (AMD EPYC, Intel Xeon).", "rev-vdW-DF2 relaxation of a slab in our DFT code (60 atoms): 35 s on 16 vCPUs (Intel Xeon).", "rev-vdW-DF2 single point on a slab in our DFT code, with a search for lower electronic states, 3 runs (60 to 68 atoms): 21 to 224 s each on 16 vCPUs (AMD EPYC, Intel Xeon).", "r²SCAN+rVV10 single point on a slab in our DFT code, with a search for lower electronic states, 2 runs (60 to 68 atoms): 71 to 94 s each on 16 vCPUs (AMD EPYC, Intel Xeon).", "optB88-vdW single point on a slab in our DFT code, with a search for lower electronic states, 2 runs (60 to 68 atoms): 38 to 42 s each on 16 vCPUs (AMD EPYC, Intel Xeon).", "RPBE single point on a slab in our DFT code, with a search for lower electronic states, 2 runs (60 to 68 atoms): 21 to 33 s each on 16 vCPUs (AMD EPYC, Intel Xeon).", "searches for saddles and their ends with a learned potential, and not DFT (68 atoms): 23 s on one shared H100.", "rev-vdW-DF2 force constants of an adsorbate by finite differences in our DFT code, 2 runs (68 atoms): 274 to 282 s each on 16 vCPUs (AMD EPYC, Intel Xeon)."]}